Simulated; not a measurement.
{"formula": "NbS2Cl2", "space_group": "C2/m", "property": "relaxed structure and ground state", "method": {"name": "PBEsol", "program": "dft", "in_general": "The crystal is relaxed with density functional theory in a plane-wave PAW code, using PBEsol, a GGA functional, with spin. DFT starts from a learned potential's guess (PET-MAD or PET-OMat) where that lies near the starting structure, and from the starting structure too where the guess goes far. A few collinear magnetic orders are tried wherever a moment survives, and the relaxation keeps the starting symmetry unless such an order lowers it. All this is at 0 K, for perfectly ordered crystals, without zero-point energy, spin–orbit coupling, a Hubbard U or long-range dispersion forces."}, "structure": {"cell": {"a": 6.206, "b": 11.025, "c": 7.072, "beta": 109.05}, "sites": [["Nb", "4g", 0, 0.1299, 0], ["S", "4i", 0.1388, 0, 0.3019], ["S", "4i", 0.3411, 0, 0.1294], ["Cl", "8j", 0.2297, 0.2075, 0.7859]], "relaxed_in": "PBEsol", "starting_structure": "a measured one from the Crystallography Open Database", "before_relaxation": {"space_group": "C2/m", "cell": {"a": 6.278, "b": 11.091, "c": 6.693, "beta": 111.06}, "sites": [["Nb", "4g", 0, 0.1295, 0], ["S", "4i", 0.1468, 0, 0.3242], ["S", "4i", 0.3441, 0, 0.1477], ["Cl", "8j", 0.2214, 0.2077, 0.7653]]}}, "values": {"volume_Å3_per_atom": 22.87, "density_g_per_cm3": 3.31, "formation_energy_eV_per_atom": -1.128, "band_gap_eV": 1.43, "least_direct_gap_eV": 1.43, "magnetic_order": "none"}, "measured": ["Measured at an unlisted temperature: a = 6.278 Å, b = 11.091 Å, c = 6.693 Å and β = 111.06° (Rijnsdorp et al., Journal of Solid State Chemistry 30, 365, 1979; COD 1522781). The relaxed volume is 5.2% larger. In the measured cell, the relaxed fractional coordinates put every atom within 0.14 Å of its measured place."], "notes_on_the_results": {"notes": ["Relaxed NbS₂Cl₂: space group C2/m, 10 atoms in the primitive cell, 22.87 Å³ per atom, 3.31 g/cm³", "Neighbours: Nb has 4 S (2 at 2.47 and 2 at 2.48 Å), 4 Cl (2 at 2.54 and 2 at 2.58 Å) and 1 Nb at 2.87 Å. S1 has 1 S at 2.02 Å and 2 Nb at 2.48 Å. S2 has 1 S at 2.02 Å and 2 Nb at 2.47 Å. Cl has 2 Nb at 2.54 and 2.58 Å (106° apart).", "The strongest bonds, judged by their lengths, form layers, and the shortest contact between those is S–S at 3.74 Å.", "Formation energy: −1.128 eV per atom, from bcc Nb (space group Im-3m), orthorhombic S₈ (space group Fddd) and Cl₂ molecules.", "Magnetism: no moments survive from a start with parallel spins.", "Band gap (PBEsol): 1.43 eV, direct, at the zone-boundary point k = (0, 1, 0.5). Here k is in the reciprocal axes of the conventional cell."]}, "run_times": {"this_calculation": ["PBEsol single point (10 atoms, 45 k-points, spin-polarised): 8 s on 4 vCPUs (AMD EPYC).", "PBEsol relaxation (10 atoms, 45 k-points, 12 steps): 18 s on 4 vCPUs (AMD EPYC).", "PBEsol relaxation (10 atoms, 180 k-points, 2 steps): 4 s on 16 vCPUs (AMD EPYC).", "PBEsol single point with band energies, 2 runs (10 atoms, 45 k-points): 6 s (bands at 28 k-points) and 15 s (bands at 97 k-points) on 4 vCPUs (AMD EPYC).", "Together these used 4.2 vCPU-minutes."]}}